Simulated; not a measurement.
{"formula": "Fe5Al4", "space_group": "I4/mmm", "property": "Bader charges", "method": {"name": "r²SCAN, with Bader's analysis of the density", "program": "our DFT code", "known_error": "In our tests on over 100 crystals, our DFT code's and VASP's mean charges of an element differed by 0.01 e in the median, and by about 0.3 e at most, in perchlorates, where our DFT code's match a calculation with all the electrons."}, "notes": ["Sites are numbered by element in the order of the structure's list, and are given only where an element's atoms differ by 0.05 e or more.", "A Bader charge is not an oxidation state: in a salt it's usually smaller, and in an alloy it also counts how the atoms share the space.", "Our own script averages the atoms' charges, and gives any maximum of the density on a bond between two like atoms of a non-metal or metalloid to those atoms.", "Electrons between the atoms, as in an electride, count as an atom's unless the density has a maximum there.", "The remaining notes are on the crystal's structure and ground state.", "r²SCAN puts the magnetic metals Cr, Fe and Co too low in energy beside many of their compounds, so one that has been made can seem unstable, most of all where that element is among its competing phases.", "r²SCAN can give a metal moments that are too large, or that the real one lacks, and can choose the wrong order."], "structure": {"cell": {"a": 8.308, "c": 3.371}, "sites": [["Fe", "2a", 0, 0, 0], ["Fe", "8h", 0.3307, 0.3307, 0], ["Al", "8i", 0.3163, 0, 0]], "relaxed_in": "r²SCAN", "starting_structure": "a calculated one from the Alexandria database"}, "values": {"mean_charges_e": {"Fe": -0.73, "Al": 0.91}, "charges_of_unlike_sites_e": {"Fe1": -0.14, "Fe2": -0.88}, "mean_basin_volumes_Å3": {"Fe": 15.0, "Al": 10.3}}, "ground_state": {"method": "r²SCAN", "program": "our DFT code", "energy_above_hull_meV_per_atom": 71, "magnetic_order": "ferromagnetic"}, "run_times": {"this_property": ["Our DFT code, r²SCAN single point with Bader charges (9 atoms, 1,029 k-points, spin-polarised): 44 s on 16 vCPUs (AMD EPYC)."]}}